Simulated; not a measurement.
{"formula": "Tl3Bi2TiTe6", "space_group": "C2/m", "property": "orbital make-up of the electronic states", "method": {"name": "r²SCAN+rVV10, with Löwdin's projections of the states", "program": "our DFT code", "known_error": "In our tests on 61 crystals, our DFT code and VASP agreed within 0.05 eV on a centre and 1 point on a share nine times in ten, but another choice of orbitals often changes a share by 10 to 60% of itself, and typically moves a centre by 0.1 eV, or by 0.3 for an early metal's d and 0.7 for a metal's p."}, "notes": ["Our DFT code projects the states on free atoms' orbitals, made orthogonal by Löwdin's method, and our own script averages over energy, so counts and shares are approximate.", "A shell's centre is the mean energy of the middle 80% of its filled states, over all its element's atoms, and its marks are the means around their 10% and 90% points. Its count includes its share of the bonds, so a formally empty shell has one too.", "Energies are from the valence-band top, and states are counted down to −17 eV. A shell may have gaps between its marks, so its centre is a mean and needn't be a level. Weight in a distant band can pull a mark far out, and the centre too.", "The shares of the highest filled and the lowest empty state are means over any states that are degenerate with them. Those within 0.3 eV can differ, since a flatter band nearby can outweigh that state.", "The rest of the states lies in shells that aren't named, such as most elements' outer s, or in no orbital, as between the atoms. Most metals' empty p shells aren't projected on, so their neighbours' counts and shares take in part of that weight.", "These states are calculated without spin–orbit coupling, which would split Bi 6p, Te 5p and Tl 6p, and could mix or swap the make-up of the band edges.", "The remaining notes are on the crystal's structure and ground state.", "Without spin–orbit coupling, the gap in r²SCAN+rVV10 of a compound of Pb, Bi or Po can be far wider than the real one, as it is in PbTe and Bi₂Te₃.", "r²SCAN+rVV10 can choose the wrong magnetic order, or give one to a crystal that really has none."], "caution": "The crystal's structure or ground state is in some doubt; see the notes after the results.", "values": {"filled_shells": {"Tl 6s": {"electrons_per_atom": 1.9, "centre_eV": -5.65, "lower_mark_eV": -6.9, "upper_mark_eV": -1.7}, "Tl 6p": {"electrons_per_atom": 1.1, "centre_eV": null, "lower_mark_eV": null, "upper_mark_eV": -1.7}, "Bi 6s": {"electrons_per_atom": 2.0, "centre_eV": -11.44, "lower_mark_eV": -13.4, "upper_mark_eV": -5.3}, "Bi 6p": {"electrons_per_atom": 2.6, "centre_eV": null, "lower_mark_eV": null, "upper_mark_eV": -2.2}, "Ti 3d": {"electrons_per_atom": 2.7, "centre_eV": -1.89, "lower_mark_eV": -4.7, "upper_mark_eV": -0.4}, "Te 5s": {"electrons_per_atom": 1.8, "centre_eV": -11.4, "lower_mark_eV": -12.8, "upper_mark_eV": -8.6}, "Te 5p": {"electrons_per_atom": 4.4, "centre_eV": -2.88, "lower_mark_eV": -5.4, "upper_mark_eV": -1.4}}, "shares_within_0.3_eV_of_the_valence_band_top_percent": {"Ti 3d": 62, "Te 5p": 22, "Bi 6p": 6, "Tl 6p": 4, "Tl 6s": 3, "Bi 6s": 2, "Te 5s": 1, "the rest": 1}, "shares_within_0.3_eV_of_the_conduction_band_bottom_percent": {"Ti 3d": 73, "Bi 6p": 11, "Te 5p": 8, "Tl 6p": 4, "Te 5s": 1, "the rest": 2}, "shares_of_the_highest_filled_state_percent": {"Ti 3d": 60, "Te 5p": 28, "Tl 6s": 4, "Tl 6p": 3, "Bi 6s": 2, "Bi 6p": 2, "the rest": 2}, "shares_of_the_lowest_empty_state_percent": {"Ti 3d": 69, "Bi 6p": 18, "Tl 6p": 5, "Te 5p": 4, "Tl 6s": 1, "the rest": 2}, "other_spins_edge_below_the_valence_band_top_eV": 0.23, "other_spins_edge_above_the_conduction_band_bottom_eV": 0.43, "top_and_bottom_have_opposite_spins": false}, "structure": {"cell": {"a": 7.659, "b": 13.169, "c": 8.257, "beta": 107.9}, "sites": [["Tl", "2a", 0, 0, 0], ["Tl", "4g", 0, 0.3249, 0], ["Bi", "4h", 0, 0.1645, 0.5], ["Ti", "2d", 0, 0.5, 0.5], ["Te", "4i", 0.2636, 0, 0.7166], ["Te", "8j", 0.2241, 0.3457, 0.7111]], "relaxed_in": "r²SCAN+rVV10", "starting_structure": "a calculated one from the Alexandria database"}, "ground_state": {"method": "r²SCAN+rVV10", "program": "our DFT code", "energy_above_hull_meV_per_atom": 23, "magnetic_order": "ferromagnetic", "kind_of_order_is_decided_in_this_method": false}, "notes_on_the_results": {"notes": ["Part of Tl 6p lies far down, among the s bands, which pull its lower mark down to −11.9 eV, and can pull its centre too, which comes out at −4.71 eV, so neither is given as a value.", "Part of Bi 6p lies far down, among the s bands, which pull its lower mark down to −9.8 eV, and can pull its centre too, which comes out at −4.28 eV, so neither is given as a value.", "The remaining notes are on the crystal's structure and ground state.", "The magnetic order is undecided, since the lowest states are too close to rank with confidence."]}, "run_times": {"this_property": ["Our DFT code, r²SCAN+rVV10 single point with density of states (12 atoms, 180 k-points, 567-point k-mesh for the density of states, spin-polarised): 3.4 min on 16 vCPUs (Intel Xeon)."]}}